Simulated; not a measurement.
{"formula": "Y2As", "space_group": "Pnma", "property": "Bader charges", "method": {"name": "r²SCAN+rVV10, with Bader's analysis of the density", "program": "our DFT code", "known_error": "In our tests on over 100 crystals, our DFT code's and VASP's mean charges of an element differed by 0.01 e in the median, and by about 0.3 e at most, in perchlorates, where our DFT code's match a calculation with all the electrons."}, "notes": ["Sites are numbered by element in the order of the structure's list, and are given only where an element's atoms differ by 0.05 e or more.", "A Bader charge is not an oxidation state: in a salt it's usually smaller, and in an alloy it also counts how the atoms share the space.", "Our own script averages the atoms' charges, and gives any maximum of the density on a bond between two like atoms of a non-metal or metalloid to those atoms.", "Electrons between the atoms, as in an electride, count as an atom's unless the density has a maximum there."], "values": {"mean_charges_e": {"Y": 1.06, "As": -2.12}, "charges_of_unlike_sites_e": {"Y1": 1.0, "Y2": 1.12}, "mean_basin_volumes_Å3": {"Y": 22.7, "As": 32.2}}, "structure": {"cell": {"a": 7.599, "b": 3.933, "c": 10.375}, "sites": [["Y", "4c", 0.0238, 0.25, 0.196], ["Y", "4c", 0.3247, 0.25, 0.9556], ["As", "4c", 0.1815, 0.25, 0.6724]], "relaxed_in": "r²SCAN+rVV10", "starting_structure": "a calculated one from the Alexandria database"}, "ground_state": {"method": "r²SCAN+rVV10", "program": "our DFT code", "energy_above_hull_meV_per_atom": 83, "magnetic_order": "none"}, "run_times": {"this_property": ["Our DFT code, r²SCAN+rVV10 single point with Bader charges (12 atoms, 300 k-points): 17 s on 16 vCPUs (AMD EPYC)."]}}